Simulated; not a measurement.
{"formula": "TiFeNi6", "space_group": "P4/mmm", "property": "orbital make-up of the electronic states", "method": {"name": "r²SCAN, with Löwdin's projections of the states", "program": "our DFT code", "known_error": "In our tests on 61 crystals, our DFT code and VASP agreed within 0.05 eV on a centre and 1 point on a share nine times in ten, but another choice of orbitals often changes a share by 10 to 60% of itself, and typically moves a centre by 0.1 eV, or by 0.3 for an early metal's d and 0.7 for a metal's p."}, "notes": ["Our DFT code projects the states on free atoms' orbitals, made orthogonal by Löwdin's method, and our own script averages over energy, so counts and shares are approximate.", "A shell's centre is the mean energy of the middle 80% of its filled states, over all its element's atoms, and its marks are the means around their 10% and 90% points. Its count includes its share of the bonds, so a formally empty shell has one too.", "Energies are from the Fermi level, and states are counted down to −12 eV, or −17 for Ti 3d. A shell may have gaps between its marks, so its centre is a mean and needn't be a level. Weight in a distant band can pull a mark far out, and the centre too.", "Densities of states are of both spins, and are converged to about 5%, except beside narrow peaks and in dips. Those at the Fermi level are averaged over about 0.1 eV, so beside a steep edge they take in its tail.", "The rest of the states lies in shells that aren't named, such as most elements' outer s, or in no orbital, as between the atoms. Most metals' empty p shells aren't projected on, so their neighbours' counts and shares take in part of that weight.", "The remaining notes are on the crystal's structure and ground state.", "r²SCAN puts the magnetic metals Cr, Fe and Co too low in energy beside many of their compounds, so one that has been made can seem unstable, most of all where that element is among its competing phases.", "r²SCAN can give a metal moments that are too large, or that the real one lacks, and can choose the wrong order."], "structure": {"cell": {"a": 5.018, "c": 3.536}, "sites": [["Ti", "1a", 0, 0, 0], ["Fe", "1c", 0.5, 0.5, 0], ["Ni", "2f", 0, 0.5, 0], ["Ni", "4k", 0.2528, 0.2528, 0.5]], "relaxed_in": "r²SCAN", "starting_structure": "a calculated one from the Alexandria database"}, "values": {"filled_shells": {"Ti 3d": {"electrons_per_atom": 3.0, "centre_eV": -2.9, "lower_mark_eV": -4.9, "upper_mark_eV": -1.0}, "Fe 3d": {"electrons_per_atom": 6.5, "centre_eV": -3.9, "lower_mark_eV": -5.5, "upper_mark_eV": -1.4}, "Ni 3d": {"electrons_per_atom": 8.8, "centre_eV": -2.28, "lower_mark_eV": -4.1, "upper_mark_eV": -0.9}}, "states_at_the_fermi_level_per_eV_per_atom": 0.59, "mean_states_per_eV_per_atom_in_ranges_from_the_fermi_level": {"−1.5 to 0 eV": 1.43, "−0.3 to 0 eV": 0.63, "0 to 0.3 eV": 0.35, "0 to 1.5 eV": 0.97}, "shares_at_the_fermi_level_percent": {"Ni 3d": 85, "Fe 3d": 4, "Ti 3d": 4, "the rest": 8}, "states_at_the_fermi_level_per_eV_per_atom_of_its_element": {"Ti 3d": 0.18, "Fe 3d": 0.18, "Ni 3d": 0.66}}, "ground_state": {"method": "r²SCAN", "program": "our DFT code", "energy_above_hull_meV_per_atom": 36, "magnetic_order": "ferromagnetic"}, "notes_on_the_results": {"notes": ["Within 1.5 eV of the Fermi level the density of states, per eV and atom and averaged over about 0.1 eV, is highest (2.68) at −1.20 eV. Within 1.5 eV of the Fermi level it is lowest (0.26) at +0.30 eV."]}, "run_times": {"this_property": ["Our DFT code, r²SCAN single point with density of states (8 atoms, 490 k-points, 3,211-point k-mesh for the density of states, spin-polarised): 31 s on 16 vCPUs (AMD EPYC)."]}}